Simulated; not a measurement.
{"material": "amorphous SiO₂/largely crystalline HfO₂ with an oxide layer of 75% Gd and 25% Th", "family": "dipole layers between amorphous silica and largely crystalline hafnia", "design": {"dopant": "Gd", "codopant": "Th", "share": 25}, "added_cations_1e14_per_cm2": {"Gd": 5.44, "Th": 1.81}, "method": "Learned potentials made this structure. NEP89 quenched the two films, and PET-MAD relaxed them, and then, with every mass set to 25 u, melted the middle of the stack at 5000 K, held it at 3200 K for 4.5 ps, cooled it to 1400 K in 9 ps and then to 100 K, and relaxed it. r²SCAN in VASP at 420 eV (PAW, Γ point, dipole correction) then relaxed it for up to 12 steps, towards 0.12 eV/Å. Atoms tagged 0 stayed where the potentials put them, and those tagged 2 moved as one body. A threshold shift is the vacuum step of a blank, which is the same stack with a layer of HfO₂, less this stack's. The learned potential is poor for open 4f shells, so it melted Y in place of Gd, and only the DFT relaxation tells the two apart. There Gd is trivalent, with its 4f electrons held in the core, so their levels are left out of the gap. Our DFT code has no PAW file of Eu, Gd or Yb with 4f in the core, so VASP calculated these cells. The undoped ones are our DFT code's.", "check_against_measurements": "This method missed its check: for six elements, differences between mean shifts were 0.32 V off, where 0.25 was allowed and predicting no change gives 0.44. That supports a large change's direction, and not its size. The other quantities are unchecked. Measured with Gd alone, in other stacks: about −0.35 V from a cap of unknown dose, though +0.11 V without the gate's silicon overlayer (Caraveo-Frescas et al., Applied Physics Letters, 2012). No measured shift was compared for Th.", "limits": "There is no silicon channel, gate metal or fixed charge, and the layer was put at the interface by hand. The potentials have no explicit long-range electrostatics. PET-MAD's energies favour large dipoles more than r²SCAN's do, so it probably exaggerates differences between layers. The slab's free faces can set its gap. The melt's height is fixed by an assumed volume for each oxide, which the added thickness mostly repeats.", "note": "This is one small glass. Its step scatters from glass to glass by 0.6 to 1.2 V, depending on the layer, so only the mean of many is a prediction. A state's shares are of its weight inside VASP's PAW spheres, and another division would give other shares.", "zero_of_the_shifts": "The blank only adds HfO₂ to HfO₂, which should shift nothing, yet its vacuum step lies 0.26 ± 0.05 V from that of the stack with no layer, for an unknown cause. So the zero of these shifts is unsure by about that much, and those from the blank were mostly more negative than the measured ones.", "threshold_shift_of_all_cells_V": {"mean": -0.355, "standard_error": 0.073, "cells": 128, "mean_from_the_stack_with_no_layer": -0.09}, "r2SCAN": {"vacuum_step_hafnia_less_silica_eV": -0.612, "slab_gap_eV": 4.353, "highest_filled_state_shares": {"O": 0.94, "Si": 0.0, "Hf": 0.01, "Gd": 0.04, "Th": 0.01}, "lowest_empty_state_shares": {"O": 0.48, "Si": 0.34, "Hf": 0.03, "Gd": 0.05, "Th": 0.1}, "threshold_shift_V": -0.364, "largest_force_left_eV_per_angstrom": 0.23, "dopants": {"Gd": {"effective_coordination_number": 5.76, "oxygen_bond_angstrom": 2.32, "share_of_its_oxygens_on_Si": 0.25, "share_of_its_oxygens_on_Hf": 0.62}, "Th": {"effective_coordination_number": 4.95, "oxygen_bond_angstrom": 2.312, "share_of_its_oxygens_on_Si": 0.44, "share_of_its_oxygens_on_Hf": 0.22}}, "Si_O_Si_bridges": 44, "oxygens_on_one_Si": 8, "O_O_bonds": 0}, "structure_from_the_learned_potentials": {"cell_angstrom": [10.5, 10.5, 29.0], "elements": "O O O O O O Si O Si Si Si O O O O O Si Si Si O O O O O O Si Si Si O O O Si O O O O Si O O O O Si O O O O Si Si O O Si Si O O Si O O O O O Si Si Si Si O O O Si O O O Si O O Hf O O Hf O Hf O O O Hf O Hf O O O O Hf O Hf Hf Hf Hf O O O O O O Hf O O O Hf O Hf O O O O Hf O O Hf Hf O O O Hf O O Hf O Hf O O O Hf Hf O O O Hf Hf O O O O Hf O O O Gd Gd Th O O Th O Gd O O O O O Gd O O O O Gd Gd", "tags": "101110011011010001010010011000100001011110010000100011110011111001010101211122122221221112212111211211222111121122221212211221122111221221112221111111111111111111111", "positions_angstrom": [[7.739, 2.397, 9.869], [5.072, 6.774, 6.347], [5.911, 9.047, 10.368], [7.318, 4.915, 10.66], [1.29, 8.209, 12.03], [7.881, 7.636, 6.01], [1.552, 8.604, 6.352], [5.901, 7.532, 12.398], [3.104, 5.958, 9.623], [4.148, 9.952, 6.185], [7.685, 2.658, 13.956], [4.067, 7.155, 10.232], [2.979, 3.093, 6.254], [2.516, 8.911, 14.387], [3.766, 5.393, 8.077], [9.77, 1.144, 8.442], [4.413, 2.364, 6.486], [4.906, 8.119, 11.267], [8.202, 1.289, 8.846], [3.038, 4.874, 10.852], [1.189, 4.68, 7.836], [5.832, 3.13, 6.178], [1.752, 0.247, 12.009], [2.469, 7.542, 7.217], [9.342, 5.638, 5.289], [1.927, 7.686, 13.435], [3.354, 0.244, 11.721], [9.357, 4.074, 5.736], [6.7, 7.83, 8.202], [0.802, 9.751, 7.216], [9.689, 5.28, 9.818], [0.252, 5.694, 8.697], [4.373, 0.968, 5.638], [9.897, 6.681, 7.697], [2.63, 5.498, 5.754], [7.86, 10.184, 9.243], [3.447, 0.871, 8.639], [7.98, 1.143, 14.403], [0.597, 9.86, 9.863], [5.616, 3.011, 11.374], [9.021, 6.259, 12.226], [7.42, 2.819, 6.458], [1.883, 1.278, 8.456], [3.737, 3.854, 13.135], [0.444, 3.66, 5.648], [4.423, 2.023, 8.074], [1.805, 4.212, 6.379], [0.62, 0.262, 8.455], [8.06, 2.951, 12.36], [3.784, 10.035, 7.778], [9.432, 7.019, 6.157], [6.34, 7.835, 6.624], [3.947, 9.248, 12.0], [8.115, 7.579, 10.292], [7.199, 8.712, 9.465], [4.242, 8.237, 16.479], [8.34, 2.939, 5.05], [7.462, 1.465, 7.391], [1.531, 6.433, 9.464], [3.713, 0.681, 10.216], [4.877, 2.753, 12.807], [8.537, 6.0, 10.716], [2.677, 4.94, 12.471], [3.541, 6.37, 6.802], [8.438, 3.956, 7.134], [8.48, 3.787, 14.757], [2.795, 9.296, 5.48], [7.185, 3.342, 11.071], [5.598, 9.187, 6.06], [9.677, 9.629, 12.226], [0.24, 7.899, 5.613], [0.618, 9.622, 11.499], [7.738, 3.079, 21.932], [3.631, 4.715, 20.193], [2.154, 6.66, 19.875], [1.004, 3.012, 18.161], [7.738, 10.08, 21.933], [3.899, 1.326, 22.429], [6.306, 4.868, 20.036], [1.234, 6.574, 23.524], [7.782, 1.328, 23.89], [10.266, 6.576, 22.131], [10.265, 3.076, 22.133], [7.547, 3.155, 19.786], [2.529, 4.825, 23.901], [1.234, 3.074, 23.525], [1.093, 4.876, 19.809], [6.079, 3.188, 18.246], [8.911, 1.544, 20.309], [7.781, 4.827, 23.888], [6.489, 3.074, 23.519], [3.611, 8.328, 20.279], [9.152, 4.826, 22.417], [2.274, 3.028, 19.85], [4.81, 4.795, 18.454], [7.466, 9.866, 19.832], [0.088, 1.325, 23.945], [1.145, 1.242, 19.956], [0.642, 4.807, 16.321], [5.342, 1.324, 23.95], [2.673, 0.945, 15.764], [6.117, 6.46, 18.027], [1.235, 10.074, 23.525], [0.087, 4.826, 23.947], [2.488, 6.578, 21.943], [8.862, 6.533, 18.154], [10.298, 4.845, 18.216], [8.949, 3.197, 18.282], [4.948, 1.418, 18.428], [10.264, 10.075, 22.134], [3.536, 2.902, 18.218], [3.662, 1.379, 20.282], [5.012, 10.075, 22.138], [6.488, 6.574, 23.518], [2.529, 1.328, 23.902], [5.341, 8.324, 23.95], [4.899, 8.236, 18.535], [9.152, 1.325, 22.417], [1.133, 9.842, 18.005], [2.487, 3.08, 21.942], [7.739, 6.579, 21.932], [7.502, 6.47, 19.811], [6.454, 1.134, 19.709], [2.529, 8.327, 23.899], [3.901, 8.325, 22.428], [8.88, 8.243, 20.203], [10.132, 8.395, 18.498], [5.341, 4.825, 23.95], [7.781, 8.326, 23.887], [8.985, 10.234, 18.562], [2.35, 10.057, 19.788], [10.12, 1.468, 18.591], [0.087, 8.324, 23.947], [5.012, 3.075, 22.138], [6.286, 8.187, 20.121], [6.489, 10.074, 23.519], [9.152, 8.325, 22.417], [8.861, 4.861, 20.242], [8.379, 6.859, 14.634], [6.707, 9.214, 17.891], [5.013, 6.574, 22.136], [3.899, 4.824, 22.429], [2.487, 10.081, 21.943], [3.554, 6.621, 18.429], [1.075, 8.39, 20.07], [7.538, 7.485, 16.478], [2.462, 6.588, 16.355], [4.465, 10.027, 15.206], [10.034, 1.145, 16.554], [6.819, 9.12, 15.004], [7.955, 8.256, 13.05], [3.935, 10.088, 18.439], [2.25, 3.133, 16.329], [4.147, 1.236, 12.788], [3.008, 6.485, 13.043], [5.621, 0.858, 16.593], [0.935, 7.018, 14.546], [5.996, 2.769, 13.969], [9.964, 5.261, 14.143], [3.644, 4.818, 16.56], [0.954, 6.801, 18.06], [1.216, 4.55, 12.984], [9.463, 8.796, 16.516], [0.841, 10.129, 15.853], [7.897, 0.215, 16.32]]}, "structure_after_r2SCAN": {"cell_angstrom": [10.5, 10.5, 29.0], "elements": "O O O O O O Si O Si Si Si O O O O O Si Si Si O O O O O O Si Si Si O O O Si O O O O Si O O O O Si O O O O Si Si O O Si Si O O Si O O O O O Si Si Si Si O O O Si O O O Si O O Hf O O Hf O Hf O O O Hf O Hf O O O O Hf O Hf Hf Hf Hf O O O O O O Hf O O O Hf O Hf O O O O Hf O O Hf Hf O O O Hf O O Hf O Hf O O O Hf Hf O O O Hf Hf O O O O Hf O O O Gd Gd Th O O Th O Gd O O O O O Gd O O O O Gd Gd", "tags": "101110011011010001010010011000100001011110010000100011110011111001010101211122122221221112212111211211222111121122221212211221122111221221112221111111111111111111111", "positions_angstrom": [[7.768, 2.382, 9.897], [5.072, 6.774, 6.347], [5.879, 9.008, 10.334], [7.214, 4.934, 10.443], [1.373, 8.093, 11.685], [7.881, 7.636, 6.01], [1.552, 8.604, 6.352], [5.948, 7.285, 12.217], [3.074, 5.896, 9.594], [4.148, 9.952, 6.185], [7.55, 2.555, 13.856], [4.011, 7.088, 10.227], [2.979, 3.093, 6.254], [2.3, 8.405, 14.24], [3.766, 5.393, 8.077], [9.77, 1.144, 8.442], [4.413, 2.364, 6.486], [4.939, 7.998, 11.223], [8.202, 1.289, 8.846], [2.957, 4.7, 10.702], [1.189, 4.68, 7.836], [5.832, 3.13, 6.178], [1.871, 0.147, 11.992], [2.469, 7.542, 7.217], [9.342, 5.638, 5.289], [1.641, 7.389, 13.121], [3.457, 0.137, 11.679], [9.357, 4.074, 5.736], [6.7, 7.83, 8.202], [0.802, 9.751, 7.216], [9.628, 5.198, 9.701], [0.252, 5.694, 8.697], [4.373, 0.968, 5.638], [9.897, 6.681, 7.697], [2.63, 5.498, 5.754], [7.837, 10.2, 9.252], [3.447, 0.871, 8.639], [7.716, 0.964, 13.904], [0.551, 9.894, 9.866], [5.597, 2.973, 11.296], [9.02, 6.178, 12.003], [7.42, 2.819, 6.458], [1.883, 1.278, 8.456], [3.578, 3.619, 12.984], [0.444, 3.66, 5.648], [4.423, 2.023, 8.074], [1.805, 4.212, 6.379], [0.62, 0.262, 8.455], [8.006, 3.232, 12.356], [3.784, 10.035, 7.778], [9.432, 7.019, 6.157], [6.34, 7.835, 6.624], [4.033, 9.144, 12.042], [8.152, 7.6, 10.194], [7.186, 8.728, 9.446], [4.334, 7.734, 15.982], [8.34, 2.939, 5.05], [7.462, 1.465, 7.391], [1.511, 6.422, 9.465], [3.769, 0.585, 10.18], [4.85, 2.675, 12.72], [8.468, 5.977, 10.532], [2.484, 4.624, 12.283], [3.541, 6.37, 6.802], [8.438, 3.956, 7.134], [8.397, 3.437, 14.863], [2.795, 9.296, 5.48], [7.137, 3.402, 10.998], [5.598, 9.187, 6.06], [9.946, 9.604, 12.484], [0.24, 7.899, 5.613], [0.706, 9.583, 11.471], [7.393, 2.761, 21.329], [3.29, 4.371, 19.624], [1.752, 6.374, 19.308], [0.667, 2.752, 17.589], [7.393, 9.762, 21.329], [3.555, 1.007, 21.826], [5.997, 4.529, 19.527], [0.889, 6.256, 22.921], [7.437, 1.009, 23.286], [9.921, 6.258, 21.527], [9.92, 2.758, 21.529], [7.209, 2.849, 19.223], [2.184, 4.507, 23.297], [0.89, 2.756, 22.922], [0.763, 4.567, 19.228], [5.726, 2.878, 17.734], [8.581, 1.218, 19.729], [7.436, 4.509, 23.284], [6.144, 2.756, 22.916], [3.248, 8.053, 19.705], [8.807, 4.507, 21.813], [1.939, 2.717, 19.259], [4.48, 4.473, 17.947], [7.202, 9.559, 19.262], [-0.257, 1.007, 23.342], [0.842, 0.892, 19.273], [0.458, 4.566, 15.777], [4.997, 1.006, 23.347], [2.378, 0.629, 15.194], [5.752, 6.123, 17.647], [0.89, 9.756, 22.922], [-0.257, 4.508, 23.343], [2.143, 6.26, 21.34], [8.497, 6.246, 17.556], [9.986, 4.559, 17.628], [8.613, 2.915, 17.748], [4.626, 1.118, 17.923], [9.919, 9.756, 21.53], [3.204, 2.577, 17.658], [3.332, 1.036, 19.68], [4.668, 9.757, 21.534], [6.144, 6.256, 22.915], [2.184, 1.01, 23.298], [4.996, 8.006, 23.347], [4.596, 7.918, 18.086], [8.807, 1.007, 21.814], [0.911, 9.32, 17.284], [2.142, 2.761, 21.338], [7.394, 6.26, 21.328], [7.192, 6.146, 19.261], [6.155, 0.813, 19.137], [2.184, 8.009, 23.295], [3.556, 8.006, 21.824], [8.558, 7.92, 19.594], [9.78, 8.076, 17.823], [4.997, 4.506, 23.346], [7.436, 8.008, 23.283], [8.751, 9.932, 18.001], [1.994, 9.708, 19.13], [9.78, 1.239, 18.016], [-0.258, 8.005, 23.344], [4.668, 2.756, 21.534], [5.97, 7.899, 19.614], [6.144, 9.755, 22.916], [8.807, 8.007, 21.813], [8.543, 4.565, 19.662], [8.012, 6.431, 14.301], [6.412, 8.929, 17.417], [4.668, 6.256, 21.532], [3.555, 4.506, 21.825], [2.142, 9.763, 21.339], [3.195, 6.341, 17.916], [0.706, 8.106, 19.463], [6.909, 7.131, 15.989], [2.248, 6.335, 15.837], [4.208, 9.677, 14.885], [9.766, 0.878, 16.035], [6.55, 8.918, 14.524], [8.022, 8.078, 12.966], [3.627, 9.748, 17.764], [2.002, 2.843, 15.733], [4.262, 1.12, 12.708], [2.709, 6.144, 12.935], [5.362, 0.615, 16.109], [0.4, 6.874, 14.007], [5.911, 2.863, 13.897], [9.679, 4.9, 13.811], [3.442, 4.534, 16.061], [0.586, 6.463, 17.512], [1.045, 4.113, 12.723], [9.057, 8.547, 15.848], [0.482, 9.85, 15.142], [7.612, -0.049, 15.865]]}, "run_times": ["melt and quench of 2 cells with the learned potential PET-MAD, 64 runs (165 atoms): 2,091 to 6,829 s each on 4 vCPUs (AMD EPYC, Intel Xeon).", "r²SCAN relaxation in VASP, 128 runs (165 atoms): 1,042 to 4,880 s each on 16 vCPUs (AMD EPYC, Intel Xeon).", "HSE06 single point in VASP, 4 runs (165 atoms): 1,781 to 2,546 s each on 16 vCPUs (AMD EPYC)."]}